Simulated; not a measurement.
{"formula": "Sc2O3", "space_group": "C2/m", "property": "point defect", "of": {"defect": "Zr on Sc's site", "site": ["Sc", "4i", 0.1358, 0, 0.4867]}, "method": {"name": "r²SCAN supercell at one k-point, searched from several starting structures in PBEsol, corrected for its size, and set against HSE06's band edges", "program": "VASP 6.6.1, with our DFT code for the band edges and the permittivity, and pydefect 0.10.1 for the correction"}, "notes": ["Charges from +1 to −1 were calculated, in a supercell of 75 atoms whose images lie 9.5 Å apart. There, at one mean-value k-point, away from Γ, VASP relaxed twelve defect structures with PBEsol, and then, with r²SCAN, the best at each charge that the defect held. A relaxation stops, often at its first step in the second functional, once it is predicted to gain under 4 meV more in the first or 8 meV in the second, and that gain is counted. One that runs out of steps may have up to 50 meV left. The size correction (after Kumagai and Oba) uses a static permittivity of 22 to 26 by axis. Of three sites it is on the one that is lowest at a charge of +1, by 0.10 and 0.24 eV in PBEsol. Its other charges were started only there, and on another site its levels may differ.", "The remaining notes are on the crystal's structure and ground state.", "The gap in r²SCAN is typically 20 to 30% too narrow, by our tests."], "caution": "Some of these results are doubtful; see the notes after them.", "values": {"host_band_gap_eV": 5.23, "stable_charges": [1, 0], "further_charges_may_be_stable": true, "transition_levels": [{"charges": "+1/0", "above_valence_band_eV": 4.56, "below_conduction_band_eV": 0.67}], "formation_energy_with_fermi_level_at_valence_band_top_eV": {"+1": -4.08, "0": 0.48, "-1": 6.22}, "formation_energy_with_fermi_level_in_mid_gap_eV": -1.47, "growth_for_these_energies": {"favours_the_defect": "most", "chemical_potentials_from_elements_at_0_K_eV": {"Zr": -0.3, "Sc": -1.21}, "in_equilibrium_with": ["solid ZrO (structure by analogy)", "solid Sc₄Zr₃O₁₂ from the Materials Project"]}, "unpaired_electrons": {"+1": 0, "0": 1}, "capture_of_a_carrier": {"charge_before": 0, "captures": "hole", "zero_phonon_line_eV": 4.56, "relaxation_energy_eV": 0.46, "mean_phonon_energy_meV": 72, "huang_rhys_factor": 6.5, "classical_barrier_to_nonradiative_capture_eV": 9.05, "emission_peak_if_radiative_eV": 4.1, "emission_width_at_300_K_eV": 0.46}}, "structure": {"cell": {"a": 13.244, "b": 3.192, "c": 7.995, "beta": 100.61}, "sites": [["Sc", "4i", 0.1358, 0, 0.4867], ["Sc", "4i", 0.1917, 0, 0.1365], ["Sc", "4i", 0.4689, 0, 0.184], ["O", "2a", 0, 0, 0], ["O", "4i", 0.033, 0, 0.6586], ["O", "4i", 0.2907, 0, 0.3785], ["O", "4i", 0.3263, 0, 0.0349], ["O", "4i", 0.3741, 0, 0.7206]], "relaxed_in": "r²SCAN", "starting_structure": "a calculated one from the Open Quantum Materials Database"}, "ground_state": {"method": "r²SCAN", "program": "our DFT code", "energy_above_hull_meV_per_atom": 66, "magnetic_order": "none"}, "notes_on_the_results": {"notes": ["Aligned by the mean electrostatic potential, HSE06's valence-band top lies 0.66 eV below r²SCAN's, and its conduction-band bottom 0.50 eV above r²SCAN's, whose gap is 4.06 eV with the supercell's settings. Unless it is said below, a deep level stays put while those edges move, so its depth changes by that edge's shift.", "At a charge of +1, it has 7 O at 2.07 to 2.32 Å, where Sc had 7 O at 2.07 to 2.37 Å. At a charge of 0, with one unpaired electron and 37% of the atoms' spin on one Zr and one Sc, it has 7 O at 2.10 to 2.29 Å, where Sc had 7 O at 2.07 to 2.37 Å.", "At a charge of 0 the defect can capture a hole from the valence-band top, which frees 4.56 eV. The atoms then move, by 0.7 amu^½ Å in mass-weighted distance, and give 0.46 eV to phonons, so the emission peaks at 4.10 eV. Of that relaxation, 0.31 eV is the correction for the cell's size, mostly for the ions' polarisation beyond it. The motion and its forces are only those within the cell. By the forces that set off that motion, the phonons' mean energy is 72 meV, and so the Huang–Rhys factor is 6.5. That makes the band 0.43 eV wide at half its height in the cold, and 0.46 eV at 300 K. The two states' parabolas cross 9.0 eV up, which is the classical barrier to capture without light. Any error in HSE06's gap passes into these energies. Stiff modes rule the phonons' mean energy, so the Huang–Rhys factor is a lower bound. This isn't the light of a transition within Zr's own d or f shells, which wasn't calculated. The hole is taken from its band's edge, though by this method it first traps itself in this crystal, by 0.45 eV, which would lower the zero-phonon line by as much. In our tests in GaN, this method's emission peaks were 0.15 to 0.9 eV too low.", "Where Zr has a partly filled d or f shell, its levels are less sure, since r²SCAN misplaces such a shell. At a charge of −1 the extra electrons spread widely from each of the search's usual starting structures that settled in PBEsol, whose conduction band lies too low. So four distorted starting structures were relaxed again at a k-point where that band lies 0.12 eV higher. The lowest structure that kept those electrons localised gave no such state back at the usual k-point, with its atoms held. A DX centre isn't ruled out.", "O₂ is taken as no richer than at 1000 K and 1 bar, and all else is at 0 K. With the Fermi level less than 4.08 eV above the valence-band top its energy is below zero, so it would form until it had pushed the Fermi level back.", "At a charge of −1, where it isn't stable, the last carriers may be the band's own, which only so small a cell holds near the defect. Only the nearest neighbours are listed, so longer bonds may be left out. HSE06 often makes so wide a gap too narrow, by a few tenths of an eV or, in the widest, by over 2 eV, so levels may lie further from one edge or both than is given, and one just inside the true gap may be missed. The edges' error also passes into the formation energies of charged states, and of those with a shallow or localised carrier.", "The remaining notes are on the crystal's structure and ground state.", "The crystal lies 66 meV per atom above another structure of this formula, a measured one (COD 4501808) in space group Ia-3."], "on_the_method": {"known_error": "Twenty donors' levels were 0.15 eV from measured ones on average, but the seven deeper than 0.1 eV were 0.4 off and the worst 1.4; formation energies were 0.5 eV off for Schottky and Frenkel pairs, nearly all in halides, and a like calculation of neutral oxygen vacancies was 0.8 eV off."}}, "run_times": {"this_property": ["Our DFT code, r²SCAN single point (15 atoms, 60 k-points): 5 s on 4 vCPUs (Intel Xeon 6975P-C).", "Our DFT code, HSE06 single point with band energies (15 atoms, 36 k-points, bands at 4 k-points): 59 s on 16 vCPUs (AMD EPYC).", "Our DFT code, r²SCAN single point with band energies (15 atoms, 144 k-points, bands at 4 k-points): 13 s on 4 vCPUs (Intel Xeon 6975P-C).", "Our DFT code, r²SCAN DFPT Γ-point phonons, permittivity and Born charges with their ground state (15 atoms, 60 k-points, further k-points of its own for the field's response): 23 s on 16 vCPUs (AMD EPYC).", "pydefect, finite-size charge corrections, 21 runs: 2 to 5 s each on 4 vCPUs (Intel Xeon), summing to 62 s.", "Its runs, timed or not, include those on the perfect crystal, and any on an element, but not those behind its hull of competing phases."]}}